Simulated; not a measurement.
{"material": "amorphous Sn₆Se₉₄", "nominal_atomic_percent": {"Se": 94.0, "Sn": 6.0}, "how_its_cells_were_made": "A learned potential (a NEP) cooled 6 melts of about 100 atoms (starting temperature 1200 K) at 0.7 K/ps, under 0.3 GPa, and another, PET-MAD, annealed them. VASP, in r²SCAN+rVV10 without spin, then relaxed each glass's atoms and volume at 0 K. The melts were cooled under a load, which was chosen to bring six trial glasses near their measured densities. So fast a quench leaves more disorder than a real glass has, and the composition may really crystallise or unmix.", "cell": "Number 4 of 6. One cell's values scatter about the glass's.", "atoms_in_the_cell": {"Se": 94, "Sn": 6}, "structure": {"method": "A learned potential's quench, last relaxed in r²SCAN+rVV10 by our DFT code.", "cubic_cell_side_angstrom": 14.586, "positions_angstrom": {"Se": [[13.11, 1.78, 11.3], [12.6, 3.88, 0.05], [11.3, 13.65, 4.12], [1.73, 2.98, 6.12], [7.39, 10.31, 1.42], [10.62, 0.38, 5.96], [7.76, 13.12, 7.31], [9.44, 7.52, 2.95], [12.3, 0.18, 0.23], [7.75, 1.49, 2.33], [14.5, 8.89, 1.29], [13.64, 9.0, 3.45], [8.06, 9.02, 8.87], [11.0, 8.4, 10.67], [5.19, 11.16, 9.63], [4.12, 1.21, 13.72], [9.66, 2.71, 2.74], [14.53, 7.42, 9.19], [5.05, 12.11, 13.29], [8.9, 12.94, 12.4], [5.71, 2.55, 5.3], [14.45, 6.93, 11.47], [1.46, 0.98, 1.46], [11.86, 9.57, 6.01], [7.28, 6.58, 3.13], [11.21, 10.43, 14.54], [0.53, 0.71, 8.25], [4.59, 8.12, 6.5], [11.13, 5.9, 3.05], [4.11, 8.95, 12.33], [12.18, 10.56, 8.14], [11.13, 7.08, 12.6], [7.76, 4.02, 14.1], [10.82, 11.02, 2.21], [0.46, 13.96, 2.8], [13.83, 3.77, 10.4], [5.01, 0.96, 6.87], [2.97, 10.8, 13.14], [4.13, 9.06, 9.95], [9.18, 5.01, 7.68], [14.46, 11.14, 0.57], [13.76, 14.15, 6.72], [13.72, 2.39, 3.58], [14.51, 14.57, 10.38], [1.58, 12.04, 1.94], [6.71, 1.96, 10.85], [10.77, 13.74, 9.32], [0.72, 4.89, 7.08], [3.96, 12.21, 7.95], [3.13, 4.64, 2.37], [5.33, 11.61, 6.08], [3.81, 6.1, 4.11], [1.18, 11.46, 9.9], [10.18, 1.44, 9.45], [10.81, 7.51, 6.61], [4.26, 9.87, 4.92], [7.9, 1.76, 8.87], [13.89, 10.76, 11.18], [9.15, 11.37, 6.61], [12.01, 4.32, 8.87], [8.77, 12.13, 2.02], [2.35, 0.58, 12.44], [6.17, 7.0, 1.07], [3.69, 4.45, 11.6], [12.21, 6.01, 0.94], [3.1, 14.54, 5.88], [0.4, 12.37, 5.73], [8.07, 10.11, 4.93], [1.2, 9.53, 4.45], [5.63, 14.43, 10.92], [1.06, 8.55, 6.57], [0.99, 5.33, 1.64], [1.57, 6.22, 14.14], [2.74, 5.49, 9.6], [8.21, 10.78, 11.82], [3.51, 1.37, 2.72], [3.99, 13.94, 3.77], [1.87, 4.11, 12.93], [11.08, 13.07, 11.54], [0.12, 9.12, 12.55], [10.93, 3.24, 13.1], [6.99, 7.14, 9.84], [7.4, 5.69, 6.36], [3.46, 0.2, 10.25], [8.57, 5.44, 10.0], [13.81, 5.47, 5.34], [10.28, 1.13, 14.03], [5.64, 4.89, 0.28], [8.31, 0.27, 5.77], [4.65, 5.33, 8.24], [7.28, 1.81, 14.56], [4.82, 13.73, 0.29], [8.92, 7.05, 13.45], [12.54, 3.5, 5.36]], "Sn": [[11.73, 1.11, 2.57], [12.0, 6.91, 8.83], [7.2, 8.3, 6.57], [8.85, 9.56, 14.02], [0.14, 10.69, 7.68], [3.9, 4.27, 5.97]]}}, "density": {"method": "The volume that VASP's r²SCAN+rVV10 gave after the learned potential's quench.", "known_error": "It was about 4% under the measured density in 32 chalcogenide glasses and films.", "g_per_cm3": 4.35}, "thermal_conductivity": {"method": "Calculated by the harmonic theory of Allen and Feldman, in r²SCAN+rVV10 without spin, by our plane-wave PAW DFT code. That relaxed the cell's atoms again at its volume, to 0.003 eV/Å, and found its force constants by perturbation theory, at 300 eV and Γ. They were interpolated to 4×4×4 wavevectors, with the long-ranged forces of the Born charges. A mode's diffusivity sums its couplings to the others by the heat flux, and we gave that sum's delta function a Gaussian's standard deviation of 0.33 meV, which is four spacings of the lower half of the modes. The modes have Bose–Einstein statistics, and the structure is frozen at every temperature. Anharmonicity, the long free paths of sound waves, any electrons' heat and a film's interfaces are left out.", "known_error": "It usually reads low, and it failed its check on changes. For about 35 chalcogenide glasses and films at room temperature, it gave a median of about 0.75 of the measured value, and 0.6 to 1.15 for eight in ten. Most bulk selenides read about 0.7, as did Ge₂Sb₂Te₅, the best-measured film, while one laboratory's films and two Te-rich glasses mostly read high. It followed the changes among bulk Ge–Ga–Se glasses, but among like tellurides it did worse than assuming none. Other temperatures are unchecked, and many such glasses soften or crystallise below 600 K.", "cautions": ["Some of these results are doubtful; see the notes after them."], "at_300_k_w_per_m_k": 0.126, "along_x_y_and_z_at_300_k_w_per_m_k": [0.12, 0.118, 0.141], "by_temperature_w_per_m_k": {"100 K": 0.118, "150 K": 0.123, "200 K": 0.125, "250 K": 0.126, "300 K": 0.126, "400 K": 0.127, "500 K": 0.127, "600 K": 0.127}, "notes_on_the_results": {"cautions": ["In this cell, some interpolated modes away from Γ are imaginary, and are left out."]}}, "dielectric_response": {"method": "Perturbation theory in r²SCAN+rVV10 by our DFT code, on one shifted k-point, with the ions' part from the harmonic modes at Γ. One soft mode can dominate that part in a cell.", "known_error": "These weren't checked against measurements, and defect levels in a quenched cell's gap can inflate them. In 99 chalcogenide cells the electronic constant was a median 6% above that of a method in VASP, and the static one 9%.", "electronic_dielectric_constant": 7.64, "static_dielectric_constant": 9.67, "mean_born_charges_e": {"Se": -0.18, "Sn": 2.8}}, "run_times": ["r²SCAN+rVV10 relaxation, perturbation theory with a field and Allen–Feldman sums in our DFT code (100 atoms): 1,072 s on 16 vCPUs (AMD EPYC)."]}